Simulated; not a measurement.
{"formula": "CuAuSb2", "space_group": "Amm2", "property": "Mössbauer parameters", "of": {"nucleus": "121Sb"}, "method": {"name": "r²SCAN", "program": "dft", "known_error": "In our tests its isomer shifts missed 16 measured ones by 0.5 mm/s on average, and its quadrupole couplings missed 83 measured ones of various elements, three of them Sb's, by 10% in the median."}, "notes": ["The parameters are for atoms at rest. Velocities are for the γ ray of 37.13 keV. The coupling is eQVzz, for the ground level's tabulated quadrupole moment Q of −543 mb (Stone, IAEA, INDC(NDS)-0833, 2021). A site's number counts its element's sites in the structure's order.", "The isomer shift is against InSb, from the density at the nucleus by a straight line that is fitted to the measured shifts of 16 sites. In our tests that line put InSb itself at +0.47 mm/s, and not at zero. How well it ranks similar crystals hasn't been tested.", "Spin–orbit coupling is left out, which can move the gradients at and beside Au and Sb. In our tests it moved some heavy elements' by next to nothing, and Bi's in Bi₂Se₃ by over half.", "Where the asymmetry is near 1, the signs and Vzz's axis say little."], "structure": {"cell": {"a": 4.622, "b": 4.955, "c": 8.118}, "sites": [["Cu", "2a", 0, 0, 0], ["Au", "2b", 0.5, 0, 0.1648], ["Sb", "2a", 0, 0, 0.3541], ["Sb", "2b", 0.5, 0, 0.827]], "relaxed_in": "r²SCAN", "starting_structure": "a calculated one from the Alexandria database"}, "values": {"sites": {"Sb1": {"isomer_shift_mm_per_s": -2.02, "quadrupole_coupling_mm_per_s": 6.9, "Vzz_1e21_V_per_m2": -15.7, "asymmetry": 0.92, "Vzz_axis": "along c (towards a neighbouring Cu)"}, "Sb2": {"isomer_shift_mm_per_s": -2.29, "quadrupole_coupling_mm_per_s": 8.07, "Vzz_1e21_V_per_m2": -18.4, "asymmetry": 0.77, "Vzz_axis": "along c (towards a neighbouring Au)"}}, "mean_isomer_shift_mm_per_s": -2.16}, "ground_state": {"method": "r²SCAN", "program": "dft", "energy_above_hull_meV_per_atom": 89, "magnetic_order": "none"}, "notes_on_the_results": {"notes": ["By Löwdin's projections, Sb1's valence shell holds 1.83 s and 3.48 p electrons, of which the p orbital along the axis of Vzz holds 1.31 electrons, and the two across it 1.08 each on average; Sb2's valence shell holds 1.83 s and 3.41 p electrons, of which the p orbital along the axis of Vzz holds 1.30 electrons, and the two across it 1.06 each on average. These counts move charge from anions to cations, so they compare only between sites with like neighbours, and to about 0.03 electron. In our tests such counts followed large changes of a gradient, but not always those of about 10%. In a few test crystals an s electron was worth about −19 mm/s of shift, and a p electron +1."]}, "run_times": {"this_property": ["r²SCAN single point with electric field gradients, 2 runs (4 atoms): 26 s (4,400 k-points) and 63 s (10,800 k-points) on 16 vCPUs (Intel Xeon).", "r²SCAN single point (4 atoms, 2,352 k-points): 1.7 min on 4 vCPUs (Intel Xeon).", "Together these used 31 vCPU-minutes."]}}